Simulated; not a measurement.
{"material": "amorphous Si₆₄Al₃₁Mg₅ oxide", "family": "silicate glasses and oxynitrides", "design": {"base": "Si", "second": "Al", "second_percent": 31, "third": "Mg", "third_percent": 5, "fourth": null, "fourth_percent": 0, "nitrogen": 0}, "nominal_atomic_percent": {"Al": 11.09, "Mg": 1.79, "O": 64.22, "Si": 22.9}, "method": "One cell of this glass, which learned potentials quenched from the melt and DFT then relaxed. One cell's values scatter about the glass's. Springs kept the hot anions from pairing. So fast a quench leaves more disorder than a real glass has, and the composition may really crystallise or unmix. VASP then calculated the cells in r²SCAN+rVV10 at one k-point, without spin. A cell counts as relaxed if no force is over 0.15 eV/Å. A learned potential proposes how the ions follow a strain or a field, and directions in which it slides are pinned. That can leave one cell's modulus a fifth too high. The moduli are Voigt's averages, an upper bound. Neighbours are counted within 1.32 times the cation's usual distance to its three nearest anions, and their means are over the cations. The mean bond length averages each kind of bond's median. The formation energy is from the elements' crystals and molecules, whose runs had their own cutoff and k-meshes, with no correction. The electrons' responses are plain r²SCAN's. The spectrum is of independent electrons on a finer mesh, with the empty bands raised by HSE06's shift. Tauc's line is fitted where α is 30,000 to 200,000 per cm, and no gap is given where it ends well below the cells' lowest transitions. The index is at 633 nm, from ε∞ in a finite field, with that spectrum's dispersion.", "check_against_measurements": {"summary": "Against measurements on dense films and bulk glasses of oxides and oxynitrides, this method's mean error, and its root-mean-square error in a change, were: density 1% low and 5% (45 cases); Young's modulus 18% low and 21% (29 cases); index 1% high and 3% (34 cases); dielectric constant κ 3% low and 37% (76 cases); Tauc gap 13% low and 23% (31 cases, and 1 with no value). Over amorphous materials of all sorts, they were 1% high and 2% for 50 bond lengths, and 1% high and 13% for 53 coordination numbers. No formation energy or thermal conductivity was compared.", "properties": {"density": {"bar": "met", "least_change_taken_as_resolved": "12%"}, "Young's modulus": {"bar": "missed, with an error in a change of 21% (23% among films), against a bar of 11% and 64% for predicting no change", "least_change_taken_as_resolved": "26%"}, "refractive index": {"bar": "missed, with an error in a change of 4.1% among films, against a bar of 3.5% and 19% for predicting no change", "least_change_taken_as_resolved": "7%"}, "dielectric constant κ": {"bar": "missed, with an error in a change of 37% (45% among films), against a bar of 15% and 90% for predicting no change", "least_change_taken_as_resolved": "57%"}, "Tauc gap": {"bar": "missed, with an error in a change of 23%, against a bar of 9% and 39% for predicting no change", "least_change_taken_as_resolved": "26%"}, "mean bond length": {"bar": "missed, with an error in a change of 2.7% among films, against a bar of 2% and 22% for predicting no change", "least_change_taken_as_resolved": "4%"}, "mean coordination number": {"bar": "missed, with an error in a change of 13% (15% among films), against a bar of 10% and 69% for predicting no change", "least_change_taken_as_resolved": "17%"}}}, "atoms_in_the_cell": {"Al": 12, "Mg": 1, "O": 65, "Si": 23}, "density_g_per_cm3": 2.406, "youngs_modulus_gpa": 75.61, "mean_coordination": 4.028, "mean_bond_length_angstrom": 1.684, "formation_energy_ev_per_atom": -2.993, "static_dielectric_constant": 4.762, "refractive_index": 1.516, "tauc_gap_ev": 6.317, "bulk_modulus_gpa": 47.842, "shear_modulus_gpa": 30.572, "electronic_dielectric_constant": 2.27, "hse06_gap_between_levels_at_gamma_ev": 5.615, "failures": [], "structure_from_the_learned_potential": {"cubic_cell_side_angstrom": 11.198, "positions_angstrom": {"Al": [[1.575, 6.754, 0.811], [8.518, 6.301, 3.189], [8.781, 7.938, 0.456], [6.351, 10.193, 9.78], [7.074, 5.235, 0.671], [6.285, 10.484, 7.037], [3.996, 5.623, 0.418], [6.248, 7.248, 9.995], [9.069, 2.187, 4.536], [8.635, 3.75, 9.607], [0.375, 4.277, 7.562], [5.615, 10.15, 4.377]], "Mg": [[5.983, 4.128, 8.769]], "O": [[3.627, 10.804, 1.398], [1.347, 8.222, 1.586], [1.259, 5.231, 8.988], [7.042, 0.848, 6.794], [10.383, 0.745, 10.546], [10.244, 4.422, 8.987], [3.59, 3.973, 0.234], [7.393, 4.793, 10.209], [3.419, 6.16, 7.903], [11.043, 7.447, 5.353], [8.35, 7.892, 3.801], [5.621, 6.23, 0.169], [7.26, 5.336, 3.815], [0.343, 9.484, 6.941], [2.5, 3.619, 2.61], [2.714, 10.007, 8.22], [5.546, 8.768, 10.249], [10.331, 8.673, 0.451], [7.654, 9.099, 1.03], [3.537, 3.259, 5.903], [8.849, 0.221, 1.701], [0.49, 3.192, 10.752], [4.999, 0.328, 3.604], [9.361, 7.988, 7.366], [10.09, 0.957, 3.987], [2.81, 6.605, 10.565], [10.015, 5.615, 3.712], [1.347, 5.718, 3.939], [11.145, 4.986, 6.097], [8.145, 7.669, 9.893], [7.62, 3.059, 8.322], [7.361, 10.239, 3.394], [9.525, 9.654, 5.289], [3.329, 0.422, 10.108], [1.581, 3.091, 7.602], [9.015, 2.548, 6.183], [5.653, 3.362, 4.307], [0.272, 5.792, 0.118], [9.649, 9.798, 9.209], [6.423, 4.083, 1.744], [4.73, 10.245, 6.11], [3.882, 5.273, 4.201], [5.045, 7.722, 6.601], [10.82, 1.845, 1.666], [2.899, 6.033, 1.819], [6.952, 9.562, 5.572], [5.358, 5.082, 6.369], [1.318, 10.37, 0.124], [4.592, 8.716, 4.166], [8.324, 6.396, 1.319], [9.159, 2.98, 11.048], [3.333, 1.215, 7.532], [11.168, 10.408, 2.337], [8.016, 2.798, 3.388], [4.525, 2.068, 1.738], [7.71, 0.018, 10.213], [2.172, 1.676, 0.809], [2.604, 8.494, 6.109], [1.496, 7.778, 8.509], [5.909, 6.222, 8.589], [9.237, 1.066, 8.3], [5.27, 10.954, 8.576], [6.188, 0.051, 1.265], [4.22, 3.512, 8.464], [7.236, 9.446, 8.237]], "Si": [[2.57, 0.175, 0.311], [3.184, 2.831, 7.457], [10.517, 2.169, 0.124], [1.791, 8.984, 7.429], [2.32, 6.499, 8.992], [10.254, 0.54, 2.453], [3.651, 0.071, 8.579], [2.63, 5.121, 3.207], [0.225, 4.665, 10.191], [4.926, 6.315, 7.313], [6.829, 3.884, 3.298], [3.179, 2.85, 1.318], [11.156, 5.92, 4.777], [10.378, 8.624, 6.213], [7.538, 10.507, 1.744], [4.615, 4.201, 5.19], [4.149, 8.737, 5.7], [0.401, 9.424, 1.11], [8.153, 9.266, 4.523], [9.21, 0.121, 9.618], [4.822, 0.515, 2.045], [8.634, 8.689, 8.627], [8.165, 1.832, 7.347]]}}, "structure_relaxed_by_dft": {"cubic_cell_side_angstrom": 11.196, "positions_angstrom": {"Al": [[1.571, 6.76, 0.809], [8.51, 6.301, 3.185], [8.782, 7.935, 0.453], [6.361, 10.194, 9.764], [7.061, 5.235, 0.683], [6.291, 10.484, 7.027], [3.99, 5.63, 0.416], [6.249, 7.244, 9.997], [9.084, 2.209, 4.551], [8.627, 3.755, 9.612], [0.357, 4.266, 7.57], [5.622, 10.139, 4.368]], "Mg": [[5.97, 4.113, 8.82]], "O": [[3.624, 10.804, 1.403], [1.343, 8.22, 1.605], [1.24, 5.237, 8.981], [7.063, 0.844, 6.787], [10.395, 0.742, 10.556], [10.236, 4.41, 8.987], [3.588, 3.979, 0.225], [7.387, 4.795, 10.222], [3.409, 6.146, 7.892], [11.04, 7.445, 5.337], [8.363, 7.893, 3.79], [5.615, 6.235, 0.176], [7.235, 5.353, 3.81], [0.351, 9.488, 6.93], [2.484, 3.616, 2.595], [2.727, 9.998, 8.218], [5.556, 8.769, 10.237], [10.33, 8.673, 0.445], [7.664, 9.106, 1.016], [3.522, 3.267, 5.911], [8.841, 0.238, 1.714], [0.505, 3.192, 10.75], [4.998, 0.322, 3.605], [9.363, 7.988, 7.353], [10.085, 0.967, 3.999], [2.802, 6.598, 10.559], [9.993, 5.594, 3.721], [1.332, 5.71, 3.926], [11.153, 4.985, 6.101], [8.147, 7.669, 9.887], [7.606, 3.052, 8.339], [7.348, 10.223, 3.383], [9.53, 9.659, 5.279], [3.352, 0.413, 10.109], [1.569, 3.085, 7.622], [9.02, 2.575, 6.198], [5.645, 3.354, 4.311], [0.267, 5.797, 0.122], [9.659, 9.8, 9.199], [6.413, 4.075, 1.749], [4.738, 10.237, 6.1], [3.873, 5.262, 4.189], [5.05, 7.725, 6.624], [10.822, 1.858, 1.675], [2.894, 6.031, 1.813], [6.961, 9.561, 5.57], [5.352, 5.086, 6.355], [1.325, 10.358, 0.119], [4.616, 8.692, 4.166], [8.317, 6.397, 1.319], [9.17, 2.984, 11.044], [3.339, 1.215, 7.529], [11.16, 10.415, 2.331], [8.022, 2.815, 3.412], [4.517, 2.071, 1.736], [7.718, 0.016, 10.209], [2.168, 1.671, 0.798], [2.613, 8.484, 6.108], [1.494, 7.775, 8.498], [5.893, 6.208, 8.606], [9.251, 1.08, 8.305], [5.279, 10.945, 8.56], [6.185, 0.062, 1.264], [4.209, 3.515, 8.474], [7.245, 9.451, 8.227]], "Si": [[2.573, 0.17, 0.304], [3.17, 2.832, 7.465], [10.528, 2.172, 0.128], [1.796, 8.984, 7.424], [2.313, 6.493, 8.983], [10.253, 0.552, 2.462], [3.66, 0.069, 8.574], [2.618, 5.118, 3.196], [0.222, 4.665, 10.194], [4.924, 6.305, 7.317], [6.821, 3.887, 3.307], [3.17, 2.849, 1.305], [11.145, 5.912, 4.775], [10.385, 8.626, 6.201], [7.536, 10.512, 1.734], [4.604, 4.197, 5.189], [4.158, 8.725, 5.698], [0.402, 9.424, 1.111], [8.157, 9.265, 4.515], [9.224, 0.125, 9.618], [4.818, 0.52, 2.047], [8.641, 8.689, 8.621], [8.17, 1.841, 7.356]]}}, "run_times": ["melt and quench on the learned potential PET-MAD-S 1.6 (with VASP's single points, to correct its pressure), 6 runs (98 to 103 atoms): 5,614 to 14,875 s each on 4 vCPUs (AMD EPYC).", "r²SCAN+rVV10 relaxation in VASP, 6 runs (98 to 103 atoms): 253 to 376 s each on 16 vCPUs (AMD EPYC, Intel Xeon).", "r²SCAN response to a field in VASP, 4 runs (98 to 103 atoms): 620 to 1,211 s each on 16 vCPUs (AMD EPYC, Intel Xeon).", "r²SCAN response to a field in VASP (again, by damped steps, as the Born charges had missed their sum rule), 4 runs (98 to 103 atoms): 965 to 1,808 s each on 16 vCPUs (AMD EPYC, Intel Xeon).", "r²SCAN+rVV10 force constants in VASP, 4 runs (98 to 103 atoms): 396 to 590 s each on 16 vCPUs (AMD EPYC, Intel Xeon).", "r²SCAN+rVV10 elastic constants in VASP, 6 runs (98 to 103 atoms): 452 to 1,041 s each on 16 vCPUs (AMD EPYC, Intel Xeon).", "HSE06 levels in VASP, 4 runs (98 to 103 atoms): 117 to 146 s each on 16 vCPUs (AMD EPYC).", "r²SCAN optical spectrum in VASP, 4 runs (98 to 103 atoms): 517 to 740 s each on 16 vCPUs (AMD EPYC)."]}